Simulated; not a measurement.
{"property": "segregation of a dopant, solute or vacancy to a planar fault", "host": "Al", "host_structure": "fcc", "fault": "coherent twin boundary on (1 1 1)", "guest": "Ge on a site of Al", "series": ["Guests on sites of Al at the coherent twin boundary on (1 1 1) in fcc Al"], "definition": "A segregation energy is that of the cell with the guest at a site, less that with it at the reference, 9.2 Å from the fault's middle. A negative one means that the fault binds the guest.", "method": "r²SCAN in VASP 6.6.1, with plane waves and PAW, in a fixed periodic cell of 192 sites, in which the faults lie 18 Å apart and the guest 9.8 Å from its images. The learned potential PET-MAD, which knows no charge, relaxed 15 starts, with the guest or its neighbours pushed off each site. r²SCAN relaxed every atom, from each ideal site, with no shake to break a start's symmetry. It took the PAW files Al and Ge_d, and our own optimiser moved the atoms. Any Bader charges are critic2's, on VASP's grid, and any moments are within the PAW spheres. The plane waves had a cutoff of 390 eV, with Gaussian smearing of 0.2 eV, and energies are taken to zero width. It was relaxed on 4×4×1 k-points, and its energy is on 10×10×2. Each final structure was run with and without spin, on the coarser mesh, and the lower state kept. PBEsol and RPBE repeated the main sites as single points on r²SCAN's structures, at 390 and 390 eV. The structures were scaled by 1.007 for PBEsol and 1.018 for RPBE, which brings the pure host to that functional's own volume. There is no spin–orbit coupling, and no vibration or temperature. Neighbours are listed out to 3.44 Å, or to 1.22 times the nearest one's distance if that is more. The clean fault's and the perfect crystal's values are from smaller cells, with their own meshes and cutoffs.", "known_errors": "No segregation energy has been checked directly. The changes that they imply in an intrinsic fault's energy missed their check against four measured alloys of Cu and Ag, with 5 to 10% of solute: all fell, as measured, but the median error was 75% (8 mJ/m²), and the three of Cu fell too far. Wider or longer cells, or denser k-meshes, moved the energies of ten substitutional solutes in nonmagnetic elemental metals by 0.005 eV (5%) on average, and at most by 0.02. Larger cells weren't tried in compounds. A search with three times the starts and no symmetry changed one of 13 cases drawn at random, none of them an interstitial, by over 0.01 eV. That was Ni in TiN, by 0.06, which can leave its site in several directions. A metal's expansion is an estimate, corrected by the finer mesh's stress and a guessed stiffness, and can differ by 0.05 Å from its relaxed structure's. Any checks and tests that are quoted were made in another program, our DFT code, on like cells. On six nonmagnetic solutes in metals, the two programs' segregation energies differed on average by 0.005 eV (6%) in r²SCAN, and 0.006 (9%) in PBEsol and RPBE.", "segregation_energy_on_the_site_nearest_the_fault's_middle_eV": {"r2SCAN": -0.07, "PBEsol": -0.054, "RPBE": -0.052}, "agreement": "The methods agree on the sign. They span 0.018, or 31% of their mean size.", "sites": [{"height_ang": 0.0, "segregation_energy_eV": {"r2SCAN": -0.07, "PBEsol": -0.054, "RPBE": -0.052}, "r2SCAN": {"without_the_guest": {"stacking": "hexagonal", "neighbours_ang": "6 Al at 2.821, 6 Al at 2.838"}, "neighbours_ang": "6 Al at 2.835, 6 Al at 2.856", "move_off_the_site_ang": 0.0, "bader_charge_e": -1.3, "segregation_on_the_coarser_mesh_eV": -0.079}}, {"height_ang": -2.32, "segregation_energy_eV": {"r2SCAN": -0.002, "PBEsol": -0.011, "RPBE": -0.012}, "r2SCAN": {"without_the_guest": {"stacking": "cubic", "neighbours_ang": "9 Al at 2.820, 3 Al at 2.838"}, "neighbours_ang": "3 Al at 2.801, 6 Al at 2.836, 3 Al at 2.892", "move_off_the_site_ang": 0.06, "bader_charge_e": -1.3, "segregation_on_the_coarser_mesh_eV": -0.004}}, {"height_ang": -4.62, "segregation_energy_eV": {"r2SCAN": -0.009}, "r2SCAN": {"without_the_guest": {"stacking": "cubic", "neighbours_ang": "9 Al at 2.820, 3 Al at 2.824"}, "neighbours_ang": "9 Al at 2.836, 3 Al at 2.845", "move_off_the_site_ang": 0.0, "bader_charge_e": -1.3, "segregation_on_the_coarser_mesh_eV": -0.012}}, {"height_ang": -6.93, "segregation_energy_eV": {"r2SCAN": -0.006}, "r2SCAN": {"without_the_guest": {"stacking": "cubic", "neighbours_ang": "12 Al at 2.822"}, "neighbours_ang": "9 Al at 2.837, 3 Al at 2.841", "move_off_the_site_ang": 0.0, "bader_charge_e": -1.3, "segregation_on_the_coarser_mesh_eV": -0.032}}, {"height_ang": -9.24, "role": "the reference", "stands_at_eV": 0.0, "r2SCAN": {"without_the_guest": {"stacking": "cubic", "neighbours_ang": "12 Al at 2.821"}, "neighbours_ang": "12 Al at 2.839", "move_off_the_site_ang": 0.0, "bader_charge_e": -1.3}}], "change_in_the_fault's_energy_for_each_percent_of_those_sites_mJ_per_m2": {"about": "It's an estimate for dilute guests spread at random, with no segregation. One part sums the energies on the 5 atomic planes of Al nearest the fault, and is uncertain by about 0.7, from the reference alone. The other is from the clean fault's energies in our DFT code under biaxial strains of ±2%, as each per cent changes the lattice by +0.034%, taken as alike along all axes.", "r2SCAN": -2.1, "its_parts": {"from_the_sites": -2.1, "from_the_lattice": 0.0}}, "relaxation_volume_at_the_reference_from_the_cell's_pressure_r2SCAN_ang3": 1.6, "clean_fault_r2SCAN": {"energy_mJ_per_m2": 64.7, "expansion_along_the_normal_ang": 0.02, "volume_for_each_site_ang3": 15.91}, "perfect_crystal_r2SCAN": {"space_group": "Fm-3m (225)", "unstrained_cell_to_which_the_indices_refer": {"a_ang": 3.989, "b_ang": 3.989, "c_ang": 3.989, "alpha": 90.0, "beta": 90.0, "gamma": 90.0}, "bulk_modulus_at_fixed_shape_and_sites_GPa": 93}, "structures_r2SCAN": {"about": "The atoms are those nearest the guest, in Å from it, with z along the fault's normal.", "cell_ang": [[8.462, -4.885, 0.0], [0.0, 9.771, 0.0], [0.0, 0.0, 36.941]], "at_a_height_of_0.0_ang": ["Ge 0.000 0.000 0.000", "Al 1.422 2.453 0.000", "Al 2.835 0.005 0.000", "Al -1.413 -2.458 0.000", "Al 1.413 -2.458 0.000", "Al -2.835 0.005 0.000", "Al -1.422 2.453 0.000", "Al -1.421 0.821 -2.338", "Al -1.421 0.821 2.338", "Al 0.000 -1.641 -2.338", "Al 0.000 -1.641 2.338", "Al 1.421 0.821 -2.338", "Al 1.421 0.821 2.338", "Al -2.814 -1.625 -2.322", "Al -2.814 -1.625 2.322", "Al 2.814 -1.625 -2.322", "Al 2.814 -1.625 2.322", "Al 0.000 3.249 -2.322", "Al 0.000 3.249 2.322", "Al -4.228 -2.441 0.000", "Al 0.000 4.882 0.000", "Al 4.228 -2.441 0.000", "Al -2.827 3.260 -2.325", "Al -2.827 3.260 2.325", "Al 1.410 -4.078 -2.325", "Al 1.410 -4.078 2.325", "Al -1.410 -0.814 -4.632", "Al -1.410 -0.814 4.632", "Al 0.000 1.628 -4.632", "Al 0.000 1.628 4.632"], "at_the_reference": ["Ge 0.000 0.000 0.000", "Al 1.419 2.457 0.000", "Al 2.838 0.000 0.000", "Al -1.419 -2.457 0.000", "Al 1.419 -2.457 0.000", "Al -2.838 0.000 0.000", "Al -1.419 2.457 0.000", "Al 1.419 0.819 -2.319", "Al -1.419 -0.819 2.319", "Al 1.419 -0.819 2.319", "Al 0.000 -1.638 -2.319", "Al 0.000 1.638 2.319", "Al -1.419 0.819 -2.319", "Al 2.813 1.624 2.302", "Al -2.813 -1.624 -2.302", "Al 0.000 -3.249 2.302", "Al 2.813 -1.624 -2.302", "Al -2.813 1.624 2.302", "Al 0.000 3.249 -2.302", "Al 0.000 -4.885 0.000", "Al -4.231 2.443 0.000", "Al 2.825 -3.259 2.305", "Al 1.410 -4.076 -2.305", "Al -1.410 4.076 2.305", "Al -2.825 3.259 -2.305", "Al 1.409 0.814 4.616", "Al -1.409 -0.814 -4.616", "Al 0.000 -1.627 4.616", "Al 1.409 -0.814 -4.616", "Al -1.409 0.814 4.616"]}, "run_times": ["r²SCAN relaxation of the perfect crystal, in VASP (1 atoms): 258 s on 16 vCPUs (AMD EPYC).", "r²SCAN relaxation of a fault, with single points of it and of the perfect crystal, in VASP (16 atoms): 1,008 s on 32 vCPUs (AMD EPYC).", "a search of a guest's sites and forms on the learned potential PET-MAD (192 atoms): 52 s on 16 vCPUs (AMD EPYC).", "r²SCAN runs of the wide cell without a guest, in VASP, 2 runs (192 atoms): 3,000 to 6,340 s each on 32 vCPUs (AMD EPYC).", "r²SCAN relaxation and single point of a guest at one site, in VASP, 5 runs (192 atoms): 6,408 to 11,399 s each on 32 vCPUs (AMD EPYC, Intel Xeon).", "PBEsol search for the perfect crystal's volume, in VASP (1 atoms): 50 s on 16 vCPUs (AMD EPYC).", "PBEsol single points on r²SCAN's structures, in VASP, 3 runs (192 atoms): 2,653 to 4,166 s each on 32 vCPUs (AMD EPYC, Intel Xeon).", "RPBE search for the perfect crystal's volume, in VASP (1 atoms): 55 s on 16 vCPUs (AMD EPYC).", "RPBE single points on r²SCAN's structures, in VASP, 3 runs (192 atoms): 2,333 to 4,662 s each on 32 vCPUs (AMD EPYC)."]}